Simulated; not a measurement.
{"formula": "Pd3Sn2Te2", "space_group": "P2_1/c", "property": "Bader charges", "method": {"name": "r²SCAN, with Bader's analysis of the density", "program": "our DFT code", "known_error": "In our tests on over 100 crystals, our DFT code's and VASP's mean charges of an element differed by 0.01 e in the median, and by about 0.3 e at most, in perchlorates, where our DFT code's match a calculation with all the electrons."}, "notes": ["Sites are numbered by element in the order of the structure's list, and are given only where an element's atoms differ by 0.05 e or more.", "A Bader charge is not an oxidation state: in a salt it's usually smaller, and in an alloy it also counts how the atoms share the space.", "Our own script averages the atoms' charges, and gives any maximum of the density on a bond between two like atoms of a non-metal or metalloid to those atoms.", "Electrons between the atoms, as in an electride, count as an atom's unless the density has a maximum there.", "The values leave out spin–orbit coupling."], "values": {"mean_charges_e": {"Pd": -0.39, "Sn": 0.67, "Te": -0.09}, "charges_of_unlike_sites_e": {"Pd1": -0.27, "Pd2": -0.45}, "mean_basin_volumes_Å3": {"Pd": 19.4, "Sn": 22.9, "Te": 27.7}}, "structure": {"cell": {"a": 7.023, "b": 6.82, "c": 6.913, "beta": 106.08}, "sites": [["Pd", "2a", 0, 0, 0], ["Pd", "4e", 0.2637, 0.0183, 0.7484], ["Sn", "4e", 0.3829, 0.1462, 0.1365], ["Te", "4e", 0.1479, 0.6546, 0.8709]], "relaxed_in": "r²SCAN", "starting_structure": "a calculated one from the Alexandria database"}, "ground_state": {"method": "r²SCAN", "program": "our DFT code", "energy_above_hull_meV_per_atom": 71, "magnetic_order": "none"}, "run_times": {"this_property": ["Our DFT code, r²SCAN single point with Bader charges (14 atoms, 280 k-points): 23 s on 16 vCPUs (Intel Xeon)."]}}